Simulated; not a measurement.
{"formula": "C16H14Br2S2", "space_group": "P1", "property": "band gap", "method": {"name": "HSE06, without phonons or spin–orbit coupling, but for the values that name the coupling", "program": "dft", "known_error": "In our tests on crystals of molecules or rare-gas atoms, HSE06's gap was 2 to 4.6 eV narrower than our G₀W₀'s and 3.8 narrower than one measured band gap, though 0.3 above one edge of absorption."}, "notes": ["Coordinates of k are in the reciprocal axes of the conventional cell."], "structure": {"cell": {"a": 6.755, "b": 9.823, "c": 12.039, "alpha": 91.77, "beta": 104.2, "gamma": 103.34}, "sites": [["C", "1a", 0, 0, 0], ["C", "1a", 0.0042, 0.7864, 0.6223], ["C", "1a", 0.01, 0.9874, 0.4995], ["C", "1a", 0.0166, 0.1105, 0.9302], ["C", "1a", 0.0959, 0.0283, 0.1177], ["C", "1a", 0.1116, 0.2476, 0.978], ["C", "1a", 0.1901, 0.1654, 0.1654], ["C", "1a", 0.1915, 0.2775, 0.0966], ["C", "1a", 0.2657, 0.4495, 0.5685], ["C", "1a", 0.2695, 0.6484, 0.4421], ["C", "1a", 0.2751, 0.4262, 0.1523], ["C", "1a", 0.3268, 0.6019, 0.5508], ["C", "1a", 0.35, 0.786, 0.4225], ["C", "1a", 0.4559, 0.6987, 0.6414], ["C", "1a", 0.472, 0.9297, 0.9222], ["C", "1a", 0.4917, 0.8803, 0.5114], ["C", "1a", 0.5371, 0.8362, 0.6216], ["C", "1a", 0.5533, 0.079, 0.9765], ["C", "1a", 0.5578, 0.1953, 0.9126], ["C", "1a", 0.5968, 0.0244, 0.4863], ["C", "1a", 0.6327, 0.1075, 0.095], ["C", "1a", 0.6536, 0.3311, 0.9616], ["C", "1a", 0.6705, 0.4085, 0.5772], ["C", "1a", 0.726, 0.2435, 0.1445], ["C", "1a", 0.7329, 0.5981, 0.445], ["C", "1a", 0.7489, 0.3581, 0.0793], ["C", "1a", 0.7794, 0.5526, 0.5545], ["C", "1a", 0.8152, 0.7351, 0.4257], ["C", "1a", 0.8698, 0.8565, 0.9499], ["C", "1a", 0.8771, 0.5024, 0.1277], ["C", "1a", 0.9253, 0.6484, 0.6409], ["C", "1a", 0.9448, 0.8344, 0.5143], ["H", "1a", 0.0876, 0.943, 0.1729], ["H", "1a", 0.1086, 0.8601, 0.6929], ["H", "1a", 0.0986, 0.4024, 0.5299], ["H", "1a", 0.1147, 0.3329, 0.9228], ["H", "1a", 0.175, 0.0315, 0.5443], ["H", "1a", 0.1679, 0.5742, 0.3711], ["H", "1a", 0.2573, 0.1869, 0.2577], ["H", "1a", 0.2888, 0.4278, 0.2447], ["H", "1a", 0.2994, 0.4323, 0.6597], ["H", "1a", 0.3101, 0.8182, 0.336], ["H", "1a", 0.3121, 0.8855, 0.93], ["H", "1a", 0.4328, 0.4723, 0.1419], ["H", "1a", 0.4633, 0.9258, 0.8305], ["H", "1a", 0.4982, 0.665, 0.7274], ["H", "1a", 0.5204, 0.1035, 0.5106], ["H", "1a", 0.584, 0.0275, 0.3942], ["H", "1a", 0.6292, 0.0207, 0.1484], ["H", "1a", 0.6474, 0.9093, 0.6907], ["H", "1a", 0.6218, 0.5261, 0.3757], ["H", "1a", 0.6636, 0.4176, 0.9077], ["H", "1a", 0.6795, 0.4043, 0.6687], ["H", "1a", 0.7486, 0.3295, 0.5544], ["H", "1a", 0.797, 0.5816, 0.0905], ["H", "1a", 0.8411, 0.8453, 0.8563], ["H", "1a", 0.9017, 0.5165, 0.2207], ["H", "1a", 0.9471, 0.7745, 0.9836], ["H", "1a", 0.9488, 0.0902, 0.8377], ["H", "1a", 0.9891, 1.007, 0.4092], ["S", "1a", 0.1309, 0.5542, 0.092], ["S", "1a", 0.3965, 0.3427, 0.4976], ["S", "1a", 0.616, 0.8039, 0.9862], ["S", "1a", 0.8715, 0.0934, 0.5651], ["Br", "1a", 0.0176, 0.5927, 0.7917], ["Br", "1a", 0.4363, 0.1727, 0.7508], ["Br", "1a", 0.736, 0.7838, 0.2719], ["Br", "1a", 0.8318, 0.2657, 0.3079]], "relaxed_in": "r²SCAN+rVV10", "starting_structure": "a measured one from the Crystallography Open Database"}, "values": {"band_gap_eV": 4.01, "gap_type": "direct", "valence_top_at": "Γ", "conduction_bottom_at": "Γ", "least_direct_gap_eV": 4.01, "band_gap_with_spin_orbit_eV": 4.01}, "ground_state": {"method": "r²SCAN+rVV10", "program": "dft", "energy_above_hull_meV_per_atom": 154, "band_gap_eV": 3.19, "magnetic_order": "none"}, "notes_on_the_results": {"notes": ["The valence bands are as high at the zone-boundary point k = (0.5, 0, 0), to within 0.01 eV.", "Spin–orbit coupling doesn't change the gap in r²SCAN on this structure, and so is taken not to change HSE06's."]}, "run_times": {"this_property": ["HSE06 single point with band energies (68 atoms, 12 k-points, bands at 8 k-points): 95 s on 32 vCPUs (Intel Xeon).", "r²SCAN single point, 2 runs (68 atoms): 20 s (16 k-points) and 1.7 min (60 k-points) on 16 vCPUs (Intel Xeon).", "r²SCAN single point with band energies, 3 runs (68 atoms, 16 k-points): from 64 s (bands at 67 k-points) to 94 s (bands at 37 k-points) on 16 vCPUs (Intel Xeon), summing to 3.9 min.", "r²SCAN+SOC single point with band energies (68 atoms, 16 k-points, with a search for the band edges over many further k-points): 5.0 min on 16 vCPUs (Intel Xeon).", "Together these used 3.8 vCPU-hours.", "Of these, the runs added for a study of the band edges with spin–orbit coupling (methods run: r²SCAN, r²SCAN+SOC) used 2.9 vCPU-hours.", "A calculation may also rest on runs that weren't added for it."]}}